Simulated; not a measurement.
{"formula": "Rb3Cu2F7", "space_group": "I4/mmm", "property": "orbital make-up of the electronic states", "method": {"name": "r²SCAN+U (U = 3 eV on Cu), with Löwdin's projections of the states", "program": "our DFT code", "known_error": "In our tests on eleven compounds of Cr to Ni, VASP's U, which acts on other orbitals than our DFT code's, gave the d states 1 to 9 points more of the valence edge, in one made the lowest empty state another band's, and moved the d states' centre up by up to 0.4 eV and the anion's p down by up to 0.6 in the five where those were compared, while another choice of orbitals often changes a share by 10 to 60% of itself."}, "notes": ["Our DFT code projects the states on free atoms' orbitals, made orthogonal by Löwdin's method, and our own script averages over energy, so counts and shares are approximate.", "A shell's centre is the mean energy of the middle 80% of its filled states, over all its element's atoms, and its marks are the means around their 10% and 90% points. Its count includes its share of the bonds, so a formally empty shell has one too.", "What a shell has below the lowest energy that is counted, as in the 2s bands of N, O and F, is left out, so its count can be short.", "Energies are from the valence-band top, and states are counted down to −12 eV, or −17 for Rb 4p. A shell may have gaps between its marks, so its centre is a mean and needn't be a level. Weight in a distant band can pull a mark far out, and the centre too.", "The U lowers the filled states of the shell that it acts on and raises the empty ones, so these figures depend on its size.", "The shares of the highest filled and the lowest empty state are means over any states that are degenerate with them. Those within 0.3 eV can differ, since a flatter band nearby can outweigh that state.", "The rest of the states lies in shells that aren't named, such as most elements' outer s, or in no orbital, as between the atoms. Most metals' empty p shells aren't projected on, so their neighbours' counts and shares take in part of that weight.", "These states are calculated without spin–orbit coupling, which would split Rb 4p.", "The remaining notes are on the crystal's structure and ground state.", "In our tests on five chlorides and bromides, the gap in r²SCAN with a U was up to 1.5 eV too narrow. We have tested no fluoride, whose gap may be several eV too narrow.", "r²SCAN+U can choose the wrong magnetic order, or give one to a crystal that really has none."], "caution": "The crystal's structure or ground state is in some doubt; see the notes after the results.", "values": {"filled_shells": {"Rb 4p": {"electrons_per_atom": 6.0, "centre_eV": -8.75, "lower_mark_eV": -9.1, "upper_mark_eV": -7.9}, "Cu 3d": {"electrons_per_atom": 9.1, "centre_eV": -3.6, "lower_mark_eV": -5.5, "upper_mark_eV": -1.5}, "F 2p": {"electrons_per_atom": 5.8, "centre_eV": -3.07, "lower_mark_eV": -5.1, "upper_mark_eV": -2.0}}, "shares_within_0.3_eV_of_the_valence_band_top_percent": {"F 2p": 51, "Cu 3d": 47, "the rest": 1}, "shares_within_0.3_eV_of_the_conduction_band_bottom_percent": {"Cu 3d": 80, "F 2p": 16, "the rest": 4}, "shares_of_the_highest_filled_state_percent": {"F 2p": 53, "Cu 3d": 46, "the rest": 1}, "shares_of_the_lowest_empty_state_percent": {"Cu 3d": 82, "F 2p": 11, "the rest": 7}}, "structure": {"cell": {"a": 4.211, "c": 21.021}, "sites": [["Rb", "2a", 0, 0, 0], ["Rb", "4e", 0, 0, 0.1819], ["Cu", "4e", 0, 0, 0.4071], ["F", "2b", 0, 0, 0.5], ["F", "4e", 0, 0, 0.317], ["F", "8g", 0, 0.5, 0.0929]], "relaxed_in": "r²SCAN+U (U = 3 eV on Cu)", "starting_structure": "a calculated one from the Alexandria database"}, "ground_state": {"method": "r²SCAN+U", "program": "our DFT code", "energy_above_hull_meV_per_atom": 24, "magnetic_order": "antiferromagnetic"}, "notes_on_the_results": {"notes": ["The highest energy at which Rb 4p holds most of the states is −8.12 eV, and the next band begins 1.25 eV above that.", "The remaining notes are on the crystal's structure and ground state.", "In rougher runs, whose k-points may differ, another magnetic order lies only 2.8 meV per Cu above the one that is given, and has a gap in r²SCAN+U that is about 0.5 eV narrower.", "The electrons with a U may settle in several states, and this is the lowest that a search found in this cell."]}, "run_times": {"this_property": ["Our DFT code, r²SCAN+U single point with density of states (24 atoms, 5×5×5 k-mesh, 10×10×10 k-mesh for the density of states, spin-polarised): 4.6 min on 16 vCPUs (Intel Xeon)."]}}